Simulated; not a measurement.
{"title": "PH₃(g) + Cl* → PH₂* + HCl(g), at a surface Ga atom on GaSb(110)", "sort": "exchange with a surface group", "process": "epitaxy on GaSb from the vapour, or its doping, pretreatment or contamination", "equation": "PH₃(g) + Cl* → PH₂* + HCl(g)", "surface": "GaSb(110): unreconstructed, and the face of cleavage rather than the usual one of growth. It is clean but for the reacting site. The site is two bonded surface atoms (Ga and Sb), of which the first bears Cl and the second H. The step takes place at the first of those two atoms. In the equation, * marks a group on the surface.", "molecules": ["phosphine"], "series": [{"series": "exchange with a surface group, as the reaction changes (crystal: GaSb; face: (110); cover of the other sites: none; other atom's group: H; at a surface Ga atom)", "what_changes": "the reaction", "here": "PH₃(g) + Cl* → PH₂* + HCl(g)"}, {"series": "exchange with a surface group, as the crystal changes (reaction: PH₃(g) + Cl* → PH₂* + HCl(g); face: (110); cover of the other sites: none; other atom's group: H)", "what_changes": "the crystal", "here": "GaSb, at a surface Ga atom"}], "method": {"slab": "The slab has 5 atomic layers, and was built at the bulk's r²SCAN+rVV10 lattice constants. Its lowest layer is held, as is the underside's ending of H. The top's reconstruction and cover were chosen, and weren't tested against others. For this record DFT relaxed all but the 24 held atoms of the slab's 74 (Ga₃₀Sb₃₀H₁₃Cl), in a periodic cell of 12.95 by 12.21 Å at 90° (1.58 nm²) that is 25 Å high.", "dft": "Plane-wave PAW DFT in our DFT code, with a cutoff of 510 eV (around which the plane waves fade out), a 2×2 mesh of k-points shifted from Γ by 0.5 and 0.5 of a step, Gaussian smearing of 0.02 eV and a dipole correction. Each gas is one molecule in a box, at the same cutoff. Structures were converged on r²SCAN+rVV10's own forces, to 0.03 eV/Å unless a doubt says otherwise, by our optimiser, in which a learned potential only chooses the next point. Each energy is then a single point with a search for lower electronic states, magnetic ones included. The values in HSE06-D3(BJ), rev-vdW-DF2, RPBE and ωB97M-V are such single points on r²SCAN+rVV10's structures, and not those methods' own minima or saddles. RPBE has no dispersion term, so can put a state that dispersion binds, as it does a large adsorbed molecule, far too high. The values on a finer k-mesh are single points on the same structures. VASP 6.6.1 repeated r²SCAN+rVV10's single points, with its own PAW datasets and a cutoff of 600 eV.", "search": "Paths were searched with the potential PET-MAD (PET-MAD-S 1.6, learned from r²SCAN without spin), with D3(BJ) added. From 1 choice of reacting atoms it relaxed 116 poses with the bonds half made, tried to climb from 10 of them to saddles, and drove the bonds from 10 other starts, and found 14 paths, repeats included. 2 of the lowest paths were then tried in DFT. The record gives one that runs downhill from the gas if there is one, and otherwise the lowest, preferring those without side reactions. Each saddle has a negative curvature in DFT, and was followed down on both sides. A lower path, or another reaction altogether, may exist. Any barrier between the gas and the path's start wasn't searched for in DFT.", "zero_point_terms": "They are harmonic, from the vibrations of 10 atoms at and around the reacting bonds, with all the others held. Each is for r²SCAN+rVV10's own states, and needn't suit a method whose value is between others.", "warnings": "The optimiser's points go through the program's interface for dynamics, which can warn of a trajectory's energy whenever the search jumps to an unrelated structure. A real change of electronic state at a given structure shows against its single point, and is then listed as a doubt."}, "known_errors": ["This sort of step hasn't been checked against measurements. Where 17 of our saddles' energies from the gas were set against experiments, mostly for small molecules on silicon and metals, r²SCAN+rVV10 was off by 0.38 eV on average (70% of their mean size), and too low in 16. On the same structures the error was 0.30 eV (55%) in rev-vdW-DF2, 0.28 eV (51%) in RPBE.", "In 94 random steps of this kind, a second search with two to four times the tries found a path more than 0.1 eV lower, or one with no barrier, in 6, where barriers averaged 1.0 eV. Six slower ones hadn't ended, and neither search can find a mechanism that wasn't among its routes.", "On our structures, mostly of non-metals, VASP's single points repeated 133 of r²SCAN+rVV10's barriers to 0.008 eV on average (1% of their mean size), and 159 reaction energies to 0.012 eV (1%). A finer k-mesh moved such values by under 0.01 eV on average (under 1%), and by 0.17 eV at most.", "Energies are electronic ones, extrapolated to no smearing, with no zero-point, thermal or entropy terms and no spin–orbit coupling. They hold for this slab and coverage, and the slab's size wasn't varied for this case."], "doubts": ["Some of these results are doubtful; see the notes after them."], "reacting_bonds": {"site_and_mechanism": "the molecule's H atom bonds to the surface group's Cl atom, and the rest of the molecule stays on the surface", "bonds_to_form": ["H76–Cl74"], "bonds_to_break": ["P75–H76"], "pairs_that_the_search_drew_together": ["P75–Ga8"], "bonds_free_to_break_or_stay": ["Ga8–Cl74"]}, "outcome": "One saddle was found on the path. The path's largest rise is from the path's start to the products apart.", "values": [{"quantity": "barrier", "definition": "The energy of the saddle less that of the path's start.", "eV": {"r²SCAN+rVV10": 1.19, "HSE06-D3(BJ)": 1.18, "rev-vdW-DF2": 1.06, "RPBE": 1.04, "ωB97M-V": 1.18, "r²SCAN+rVV10 on a finer k-mesh": 1.19, "r²SCAN+rVV10 in VASP": 1.19}, "agreement": "The slab's 4 methods with dispersion span 0.13 eV, or 11% of r²SCAN+rVV10's value.", "zero_point_term_to_add_eV": {"r²SCAN+rVV10": -0.08}}, {"quantity": "saddle's energy from the gas", "definition": "The energy of the saddle less that of the reactants apart. It's negative where the saddle lies below the gas's level.", "eV": {"r²SCAN+rVV10": 0.21, "HSE06-D3(BJ)": 0.03, "rev-vdW-DF2": 0.27, "RPBE": 0.74, "ωB97M-V": 0.2, "r²SCAN+rVV10 on a finer k-mesh": 0.21, "r²SCAN+rVV10 in VASP": 0.21}, "agreement": "The slab's 4 methods with dispersion agree on the sign, and span 0.24 eV, or 114% of r²SCAN+rVV10's value. RPBE, without dispersion, has the same sign as r²SCAN+rVV10.", "zero_point_term_to_add_eV": {"r²SCAN+rVV10": 0.0}}, {"quantity": "reverse barrier", "definition": "The energy of the saddle less that of the path's end.", "eV": {"r²SCAN+rVV10": 0.03, "HSE06-D3(BJ)": 0.0, "rev-vdW-DF2": 0.03, "RPBE": 0.02, "ωB97M-V": -0.06, "r²SCAN+rVV10 on a finer k-mesh": 0.03, "r²SCAN+rVV10 in VASP": 0.03}, "agreement": "The slab's 4 methods with dispersion lie on both sides of zero, and span 0.09 eV.", "zero_point_term_to_add_eV": {"r²SCAN+rVV10": 0.01}}, {"quantity": "largest rise", "definition": "Each method's own largest rise from one state to a later one, between the reactants and the products, among the states that it calculated. In r²SCAN+rVV10 it's from the path's start to the products apart.", "eV": {"r²SCAN+rVV10": 1.73, "HSE06-D3(BJ)": 1.78, "rev-vdW-DF2": 1.5, "RPBE": 1.05, "ωB97M-V": 1.73, "r²SCAN+rVV10 on a finer k-mesh": 1.73, "r²SCAN+rVV10 in VASP": 1.71}, "agreement": "The slab's 4 methods with dispersion span 0.28 eV, or 16% of r²SCAN+rVV10's value.", "zero_point_term_to_add_eV": {"r²SCAN+rVV10": -0.1}}, {"quantity": "adsorption energy", "definition": "The energy of the path's start less that of the reactants apart. It's negative where the gas binds, before it reacts. Only places near the reacting sites were searched.", "eV": {"r²SCAN+rVV10": -0.98, "HSE06-D3(BJ)": -1.15, "rev-vdW-DF2": -0.79, "RPBE": -0.31, "ωB97M-V": -0.98, "r²SCAN+rVV10 on a finer k-mesh": -0.99, "r²SCAN+rVV10 in VASP": -0.98}, "agreement": "The slab's 4 methods with dispersion agree on the sign, and span 0.36 eV, or 37% of r²SCAN+rVV10's value. RPBE, without dispersion, has the same sign as r²SCAN+rVV10.", "zero_point_term_to_add_eV": {"r²SCAN+rVV10": 0.08}}, {"quantity": "reaction energy", "definition": "The energy of the products apart less that of the reactants apart. It's negative where the step releases energy. The surface after was relaxed from this path's end, and may not be in its lowest form.", "eV": {"r²SCAN+rVV10": 0.74, "HSE06-D3(BJ)": 0.64, "rev-vdW-DF2": 0.71, "RPBE": 0.75, "ωB97M-V": 0.75, "r²SCAN+rVV10 on a finer k-mesh": 0.74, "r²SCAN+rVV10 in VASP": 0.73}, "agreement": "The slab's 4 methods with dispersion agree on the sign, and span 0.11 eV, or 15% of r²SCAN+rVV10's value. RPBE, without dispersion, has the same sign as r²SCAN+rVV10.", "zero_point_term_to_add_eV": {"r²SCAN+rVV10": -0.03}}, {"quantity": "reaction energy before anything leaves", "definition": "The energy of the path's end less that of the reactants apart.", "eV": {"r²SCAN+rVV10": 0.18, "HSE06-D3(BJ)": 0.03, "rev-vdW-DF2": 0.24, "RPBE": 0.72, "ωB97M-V": 0.26, "r²SCAN+rVV10 on a finer k-mesh": 0.18, "r²SCAN+rVV10 in VASP": 0.18}, "agreement": "The slab's 4 methods with dispersion agree on the sign, and span 0.23 eV, or 128% of r²SCAN+rVV10's value. RPBE, without dispersion, has the same sign as r²SCAN+rVV10.", "zero_point_term_to_add_eV": {"r²SCAN+rVV10": -0.01}}, {"quantity": "desorption energy of what leaves", "definition": "The energy of the products apart less that of the path's end. It includes the surface's relaxation afterwards, and no barrier to it was searched for.", "eV": {"r²SCAN+rVV10": 0.56, "HSE06-D3(BJ)": 0.6, "rev-vdW-DF2": 0.47, "RPBE": 0.03, "ωB97M-V": 0.49, "r²SCAN+rVV10 on a finer k-mesh": 0.56, "r²SCAN+rVV10 in VASP": 0.55}, "agreement": "The slab's 4 methods with dispersion agree on the sign, and span 0.13 eV, or 23% of r²SCAN+rVV10's value.", "zero_point_term_to_add_eV": {"r²SCAN+rVV10": -0.02}}], "rate_constants": {"about": "log₁₀ of rates in s⁻¹ over one saddle at one site, by harmonic transition-state theory. Each takes its method's energies, and r²SCAN+rVV10's quantum vibrations of the atoms that the zero-point terms cover, with those under 50 cm⁻¹ raised to that. The spread is that of the methods with dispersion. It isn't the whole error, since tunnelling, other paths, anharmonic motion and the other atoms' entropy are left out. None is given where a barrier is too low for the theory, or from a molecule that the method binds by under 3kT. They haven't been checked against measurements, and aren't rates of growth or etching.", "tables": [{"of": "From the gas over the saddle. It's for a free site and an ideal gas at 1 Torr, and holds while adsorbed molecules mostly desorb again. None is given where they would mostly fill the site. The products lie above this saddle, so the whole step can be far slower.", "rates": [{"celsius": 400, "log10_per_second": {"r²SCAN+rVV10": 1.2, "HSE06-D3(BJ)": 2.5, "rev-vdW-DF2": 0.7, "RPBE": -2.8, "ωB97M-V": 1.3}, "spread_in_decades": 1.8}, {"celsius": 550, "log10_per_second": {"r²SCAN+rVV10": 1.6, "HSE06-D3(BJ)": 2.7, "rev-vdW-DF2": 1.2, "RPBE": -1.6, "ωB97M-V": 1.7}, "spread_in_decades": 1.5}, {"celsius": 700, "log10_per_second": {"r²SCAN+rVV10": 1.9, "HSE06-D3(BJ)": 2.8, "rev-vdW-DF2": 1.6, "RPBE": -0.8, "ωB97M-V": 2.0}, "spread_in_decades": 1.2}]}, {"of": "From the path's start over the saddle. The molecule can desorb instead, so this doesn't rank gases by how readily they react. The products lie above this saddle, so the whole step can be far slower.", "rates": [{"celsius": 400, "log10_per_second": {"r²SCAN+rVV10": 4.8, "HSE06-D3(BJ)": 4.9, "rev-vdW-DF2": 5.8, "RPBE": 5.9, "ωB97M-V": 4.9}, "spread_in_decades": 1.0}, {"celsius": 550, "log10_per_second": {"r²SCAN+rVV10": 6.3, "HSE06-D3(BJ)": 6.4, "rev-vdW-DF2": 7.2, "RPBE": 7.3, "ωB97M-V": 6.5}, "spread_in_decades": 0.9}, {"celsius": 700, "log10_per_second": {"r²SCAN+rVV10": 7.4, "HSE06-D3(BJ)": 7.5, "rev-vdW-DF2": 8.1, "RPBE": null, "ωB97M-V": 7.5}, "spread_in_decades": 0.7}]}]}, "states": {"about": "All of these are r²SCAN+rVV10's, unless a key names another method. An atom's number is its place in the cell, and a bonded neighbour is any atom within about 1.3 times the sum of the covalent radii, which at a saddle can be a mere contact. Energies count from the surface before the step, with any arriving gas far away. An imaginary wavenumber is from DFT's curvature along a direction that the optimiser's model gave, so its size is a lower limit. Stiff vibrations are the harmonic ones above 1300 cm⁻¹, of the atoms around the reacting bonds alone. A slab's gap and edges are those of the whole thin slab at its k-points, surface states and underside included, so they aren't the material's own. Those points omit Γ, so they can overstate even the slab's gap, and serve only to compare states. Where a molecule has no bound empty level, its LUMO is a state of its box. The dipole is the whole cell's, and is positive where its positive end is on top.", "in_order": [{"state": "the surface before the step", "is": "a minimum", "lengths_Å": {"Ga8–Cl74": 2.2}, "stiff_vibrations_per_cm": [1934], "bonded_neighbours_Å": {"Ga8": "Cl74 2.20, Sb5 2.63, Sb20 2.64, Sb4 2.73", "Cl74": "Ga8 2.20"}, "bader_charges_e": {"Ga8": 0.71, "Cl74": -0.64}, "gap_eV": {"r²SCAN+rVV10": 1.38, "HSE06-D3(BJ)": 1.74}, "band_edges_from_the_vacuum_eV": {"r²SCAN+rVV10": {"highest_filled": -5.27, "lowest_empty": -3.89}, "HSE06-D3(BJ)": {"highest_filled": -5.43, "lowest_empty": -3.69}}, "dipole_e_Å": -0.17}, {"state": "the arriving gas", "is": "a molecule of PH₃", "lengths_Å": {"P75–H76": 1.42}, "stiff_vibrations_per_cm": [2395, 2403, 2405], "bonded_neighbours_Å": {"P75": "H76 1.42, H77 1.42, H78 1.42", "H76": "P75 1.42"}, "bader_charges_e": {"P75": 1.52, "H76": -0.51}, "homo_lumo_gap_eV": {"r²SCAN+rVV10": 6.77, "HSE06-D3(BJ)": 6.92}}, {"state": "the path's start", "is": "a minimum", "energy_eV": -0.98, "lengths_Å": {"H76–Cl74": 2.75, "P75–H76": 1.41, "P75–Ga8": 4.79, "Ga8–Cl74": 2.23}, "stiff_vibrations_per_cm": [1923, 2414, 2440, 2450], "bonded_neighbours_Å": {"Ga8": "Cl74 2.23, Sb5 2.63, Sb20 2.64, Sb4 2.70", "Cl74": "Ga8 2.23", "P75": "H78 1.41, H77 1.41, H76 1.41, Ga7 2.45", "H76": "P75 1.41"}, "bader_charges_e": {"Ga8": 0.69, "Cl74": -0.66, "P75": 1.59, "H76": -0.46, "sum over the atoms from the gas": 0.15}, "gap_eV": {"r²SCAN+rVV10": 1.43, "HSE06-D3(BJ)": 1.79}, "dipole_e_Å": 0.23, "other_bonds_since_the_reactants": "Ga7–P75 formed"}, {"state": "the saddle", "is": "a saddle", "energy_eV": 0.21, "lengths_Å": {"H76–Cl74": 1.32, "P75–H76": 2.92, "P75–Ga8": 4.98, "Ga8–Cl74": 2.72}, "angles_deg": {"P75–H76–Cl74": 125, "Ga8–Cl74–H76": 102}, "imaginary_wavenumber_per_cm": 222, "stiff_vibrations_per_cm": [1928, 2359, 2378, 2479], "bonded_neighbours_Å": {"Ga8": "Sb20 2.61, Sb5 2.61, Sb4 2.65, Cl74 2.72", "Cl74": "H76 1.32, Ga8 2.72", "P75": "H78 1.42, H77 1.42, Ga7 2.35", "H76": "Cl74 1.32"}, "bader_charges_e": {"Ga8": 0.44, "Cl74": -0.36, "P75": 0.7, "H76": 0.34}, "gap_eV": {"r²SCAN+rVV10": 1.41, "HSE06-D3(BJ)": 1.77}, "dipole_e_Å": 0.07, "other_bonds_since_the_reactants": "Ga7–P75 formed"}, {"state": "the path's end", "is": "a minimum", "energy_eV": 0.18, "lengths_Å": {"H76–Cl74": 1.37, "P75–H76": 3.39, "P75–Ga8": 5.16, "Ga8–Cl74": 2.66}, "stiff_vibrations_per_cm": [1794, 1927, 2357, 2376], "bonded_neighbours_Å": {"Ga8": "Sb20 2.61, Sb5 2.62, Sb4 2.65, Cl74 2.66", "Cl74": "H76 1.37, Ga8 2.66", "P75": "H78 1.42, H77 1.42, Ga7 2.35", "H76": "Cl74 1.37"}, "bader_charges_e": {"Ga8": 0.46, "Cl74": -0.4, "P75": 0.71, "H76": 0.3}, "gap_eV": {"r²SCAN+rVV10": 1.4, "HSE06-D3(BJ)": 1.76}, "dipole_e_Å": 0.02, "other_bonds_since_the_reactants": "Ga7–P75 formed"}, {"state": "the surface after the step", "is": "a minimum", "lengths_Å": {"P75–Ga8": 5.38}, "stiff_vibrations_per_cm": [1928, 2354, 2373], "bonded_neighbours_Å": {"Ga8": "Sb5 2.59, Sb20 2.60, Sb4 2.64", "P75": "H78 1.42, H77 1.42, Ga7 2.35"}, "bader_charges_e": {"Ga8": 0.35, "P75": 0.72}, "gap_eV": {"r²SCAN+rVV10": 1.35, "HSE06-D3(BJ)": 1.71}, "band_edges_from_the_vacuum_eV": {"r²SCAN+rVV10": {"highest_filled": -5.07, "lowest_empty": -3.72}, "HSE06-D3(BJ)": {"highest_filled": -5.22, "lowest_empty": -3.51}}, "dipole_e_Å": 0.0, "other_bonds_since_the_reactants": "Ga7–P75 formed"}, {"state": "the leaving gas", "is": "a molecule of HCl", "lengths_Å": {"H76–Cl74": 1.28}, "stiff_vibrations_per_cm": [2969], "bonded_neighbours_Å": {"Cl74": "H76 1.28", "H76": "Cl74 1.28"}, "bader_charges_e": {"Cl74": -0.29, "H76": 0.29}, "homo_lumo_gap_eV": {"r²SCAN+rVV10": 7.77, "HSE06-D3(BJ)": 8.29}}]}, "structures": {"about": "Positions in Å of the reacting groups and the atoms that hold them, with the vacuum along +z. The slab is periodic in its plane, so two bonded atoms may be printed a cell apart. The minima and saddles are r²SCAN+rVV10's.", "the path's start": "Sb4 2.20 4.56 15.83; Sb5 6.48 4.25 16.33; Ga7 -0.14 5.83 15.78; Ga8 4.51 5.96 15.98; Sb20 4.33 7.53 13.87; Cl74 4.23 7.23 17.79; P75 0.26 7.11 17.84; H76 1.53 7.69 18.01; H77 0.16 6.32 19.00; H78 -0.61 8.17 18.18", "the saddle": "Sb4 2.09 4.58 15.83; Sb5 6.49 4.27 16.33; Ga7 -0.20 6.02 16.10; Ga8 4.45 5.76 15.66; Sb20 4.32 7.59 13.81; Cl74 4.15 7.32 17.86; P75 0.33 7.27 18.02; H76 3.10 8.05 17.53; H77 0.01 6.20 18.90; H78 -0.95 7.89 18.15", "the path's end": "Sb4 2.07 4.61 15.85; Sb5 6.45 4.31 16.35; Ga7 -0.23 6.04 16.11; Ga8 4.42 5.83 15.70; Sb20 4.32 7.59 13.78; Cl74 3.97 7.46 17.75; P75 0.08 7.38 18.02; H76 3.20 8.46 17.22; H77 0.29 6.25 18.86; H78 -1.31 7.44 18.30"}, "notes_on_the_results": {"doubts": ["At the saddle none of the step's own bonds is clearly forming or breaking: each is either well beyond a bond's length or little changed by the unstable mode, in which H76 moves most. So it's either a very loose saddle or that of another motion on the way, such as a group's turning. Values that rest on it are this path's, and a better path may lie lower."]}, "run_times": ["relaxations with the learned potential PET-MAD and D3(BJ) (74 atoms): 20 s on 8 vCPUs (Intel Xeon).", "search for the step's paths with the learned potential PET-MAD and D3(BJ) (78 atoms): 1,596 s on 16 vCPUs (Intel Xeon).", "r²SCAN+rVV10 relaxation in our DFT code, with the learned potential PET-MAD choosing the steps, 5 runs (74 to 78 atoms): 57 to 341 s each on 16 vCPUs (AMD EPYC, Intel Xeon).", "r²SCAN+rVV10 single point in our DFT code, with a search for lower electronic states, 8 runs (74 to 78 atoms): 139 to 489 s each on 16 vCPUs (AMD EPYC, AMD EPYC 9755, Intel Xeon).", "r²SCAN+rVV10 relaxation of a molecule in our DFT code, with the learned potential PET-MAD choosing the steps, 3 runs (2 to 4 atoms): 12 to 22 s each on 8 vCPUs (AMD EPYC).", "r²SCAN+rVV10 single point of a molecule in our DFT code, with a search for lower electronic states, 4 runs (2 to 4 atoms): 12 to 18 s each on 8 vCPUs (AMD EPYC, AMD EPYC 9755).", "r²SCAN+rVV10 search for saddles and their ends in our DFT code, with the learned potential PET-MAD choosing the steps (78 atoms): 839 s on 16 vCPUs (AMD EPYC).", "rev-vdW-DF2 single point of a molecule in our DFT code, with a search for lower electronic states, 2 runs (2 to 4 atoms): 9 to 12 s each on 8 vCPUs (AMD EPYC, AMD EPYC 9755).", "RPBE single point of a molecule in our DFT code, with a search for lower electronic states, 2 runs (2 to 4 atoms): 6 s each on 8 vCPUs (AMD EPYC, AMD EPYC 9755).", "HSE06-D3(BJ) single point of a molecule in our DFT code, with a search for lower electronic states, 2 runs (2 to 4 atoms): 10 to 11 s each on 8 vCPUs (AMD EPYC, AMD EPYC 9755).", "ωB97M-V single point of a molecule in our DFT code, with a search for lower electronic states, 2 runs (2 to 4 atoms): 29 to 41 s each on 8 vCPUs (AMD EPYC, AMD EPYC 9755).", "rev-vdW-DF2 single point in our DFT code, with a search for lower electronic states (74 atoms): 71 s on 16 vCPUs (AMD EPYC).", "RPBE single point in our DFT code, with a search for lower electronic states (74 atoms): 142 s on 16 vCPUs (Intel Xeon).", "HSE06-D3(BJ) single point in our DFT code, with a search for lower electronic states (74 atoms): 1,734 s on 16 vCPUs (Intel Xeon).", "ωB97M-V single point in our DFT code, with a search for lower electronic states (74 atoms): 3,880 s on 16 vCPUs (AMD EPYC).", "r²SCAN+rVV10 single point in our DFT code, with a search for lower electronic states (74 atoms): 171 s on 32 vCPUs (AMD EPYC).", "rev-vdW-DF2 single points on 4 structures in our DFT code, with a search for lower electronic states (78 atoms): 514 s on 16 vCPUs (Intel Xeon).", "RPBE single points on 4 structures in our DFT code, with a search for lower electronic states (78 atoms): 438 s on 16 vCPUs (Intel Xeon).", "HSE06-D3(BJ) single points on 4 structures in our DFT code, with a search for lower electronic states (78 atoms): 94 s on one H100.", "ωB97M-V single points on 4 structures in our DFT code, with a search for lower electronic states (78 atoms): 277 s on one H100.", "r²SCAN+rVV10 single points on 4 structures in our DFT code, with a search for lower electronic states (78 atoms): 887 s on 32 vCPUs (AMD EPYC).", "r²SCAN+rVV10 force constants by finite differences in our DFT code, 5 runs (74 to 78 atoms): 782 to 2,419 s each on 16 vCPUs (Intel Xeon, Intel Xeon 6975P-C).", "r²SCAN+rVV10 force constants by finite differences in our DFT code, 2 runs (2 to 4 atoms): 29 to 36 s each on 8 vCPUs (AMD EPYC, AMD EPYC 9755)."]}